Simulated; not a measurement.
{"formula": "Sr2AgCuF8", "space_group": "P-1", "property": "electric field gradients and quadrupole couplings", "method": {"name": "r²SCAN+U (U = 3 eV on Cu)", "program": "dft", "known_error": "In our tests on 74 crystals, none a known magnet or with a U, 83 quadrupole couplings lay typically 10% from the measured ones, but small ones can be far off, and in four salts with nearly degenerate d orbitals Fe's Mössbauer splittings were mostly 1.6 to 3 times too large."}, "notes": ["The gradients are for atoms at rest. Vzz is the tensor's principal value of largest size. A coupling is the size of eQVzz/h, for the isotope's tabulated quadrupole moment Q (Stone, IAEA, INDC(NDS)-0833, 2021). A site's number counts its element's sites in the structure's order.", "The gradients are those of the magnetic state, whose order, uneven filling of the orbitals or slight distortion can give a site a gradient or an asymmetry that the structure's symmetry forbids. Where it makes a site's atoms differ, the largest is given. An NQR line leaves out the hyperfine field of that order, which would split it.", "The remaining notes are on the crystal's structure and ground state.", "r²SCAN+U can choose the wrong magnetic order, or give one to a crystal that really has none.", "Where Cu is beyond divalent, the gap and the moments can be false: r²SCAN with a U gave both to LaCuO₃, whose films are paramagnetic metals (Wang et al., arXiv:2504.07369, 2025)."], "caution": "The crystal's structure or ground state is in some doubt; see the notes after the results.", "values": {"sites": {"Ag": {"Vzz_1e21_V_per_m2": -9.48, "asymmetry": 0.42}, "Sr": {"Vzz_1e21_V_per_m2": 0.77, "asymmetry": 0.68, "isotope": "87Sr", "quadrupole_coupling_size_MHz": 5.65, "highest_NQR_line_MHz": 0.906}, "Cu": {"Vzz_1e21_V_per_m2": -15.2, "asymmetry": 0.11, "Vzz_axis": "at 90° to its shortest bond (to F)", "isotope": "63Cu", "quadrupole_coupling_size_MHz": 81.0, "highest_NQR_line_MHz": 40.6}, "F1": {"Vzz_1e21_V_per_m2": 9.7, "asymmetry": 0.09}, "F2": {"Vzz_1e21_V_per_m2": 8.3, "asymmetry": 0.22}, "F3": {"Vzz_1e21_V_per_m2": 8.43, "asymmetry": 0.12}, "F4": {"Vzz_1e21_V_per_m2": 9.78, "asymmetry": 0.12}}}, "structure": {"cell": {"a": 4.122, "b": 5.453, "c": 8.227, "alpha": 81.51, "beta": 88.26, "gamma": 81.3}, "sites": [["Ag", "1a", 0, 0, 0], ["Sr", "2i", 0.497, 0.4894, 0.2551], ["Cu", "1b", 0, 0, 0.5], ["F", "2i", 0.0574, 0.2559, 0.7877], ["F", "2i", 0.0584, 0.2185, 0.3031], ["F", "2i", 0.3867, 0.7703, 0.4691], ["F", "2i", 0.4348, 0.7568, 0.974]], "relaxed_in": "r²SCAN+U (U = 3 eV on Cu)", "starting_structure": "a calculated one from the Alexandria database"}, "ground_state": {"method": "r²SCAN+U", "program": "dft", "energy_above_hull_meV_per_atom": 33, "magnetic_order": "ferrimagnetic", "kind_of_order_is_decided_in_this_method": false}, "notes_on_the_results": {"notes": ["By Löwdin's projections, Cu's d orbitals hold 9.17 electrons, and dxy + dx²−y² − (dxz + dyz)/2 − dz² is −0.74, with z along the axis of Vzz. These counts move charge from anions to cations, so they compare only between sites with like neighbours, and to about 0.03 electron. A positive imbalance makes Vzz more positive, but uneven p orbitals, which aren't counted, often outweigh it.", "The remaining notes are on the crystal's structure and ground state.", "The magnetic order is undecided, since the lowest states are too close to rank with confidence.", "The electrons with a U may settle in several states, and this is the lowest that a search found in this cell.", "The crystal has moments on Ag, which has no U, and in our tests on such compounds the gap in r²SCAN+U was typically a third of HSE06's."]}, "run_times": {"this_property": ["r²SCAN+U single point with electric field gradients (12 atoms, 216 k-points, spin-polarised): 29 s on 16 vCPUs (AMD EPYC).", "r²SCAN+U single point (12 atoms, 216 k-points, spin-polarised): 37 s on 16 vCPUs (AMD EPYC).", "Together these used 18 vCPU-minutes."]}}